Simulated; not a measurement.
{"formula": "Ge3As2P", "space_group": "C2/m", "property": "effective masses", "method": {"name": "r²SCAN+rVV10 without spin–orbit coupling or phonons, as the bare bands' conductivity masses, averaged over each edge's carriers at 300 K", "program": "The DFT code and BoltzTraP2 26.3.1", "known_error": "In our tests against HSE06 with spin–orbit coupling, r²SCAN's mean masses were 8% off for the electrons of 12 semiconductors and 13% off for the holes of nine, which were mostly too light."}, "notes": ["A carrier's mass is the harmonic mean over directions.", "The distance to the next band is the least at one k-point, among the states within 0.1 eV of the edge.", "Coordinates of k are in the reciprocal axes of the conventional cell."], "caution": "The crystal's structure or ground state is in some doubt; see the notes after the results.", "structure": {"cell": {"a": 15.849, "b": 3.729, "c": 9.532, "beta": 103.24}, "sites": [["Ge", "4i", 0.0681, 0, 0.0917], ["Ge", "4i", 0.2554, 0, 0.7089], ["Ge", "4i", 0.3701, 0, 0.5746], ["As", "4i", 0.0331, 0, 0.3329], ["As", "4i", 0.3419, 0, 0.9564], ["P", "4i", 0.339, 0, 0.3229]], "relaxed_in": "r²SCAN+rVV10", "starting_structure": "a calculated one from the Open Quantum Materials Database"}, "values": {"electron_mass_mₑ": 0.4, "electron_masses_by_direction_mₑ": {"at 15° from the normal to the ab plane": 0.29, "along b": 0.37, "at 15° from a": 0.7}, "electron_mass_within_layers_mₑ": 0.34, "electron_density_of_states_mass_mₑ": 0.81, "effective_density_of_conduction_states_at_300_K_per_cm3": 1.8e+19, "conduction_bottom_at": "near k = (1, 0.47, −0.5)", "distance_to_the_next_conduction_band_eV": 0.11, "hole_mass_mₑ": 0.35, "hole_masses_by_direction_mₑ": {"at 4° from a": 0.15, "along b": 0.73, "at 4° from the normal to the ab plane": 2.7}, "hole_mass_within_layers_mₑ": 0.63, "hole_density_of_states_mass_mₑ": 0.86, "effective_density_of_valence_states_at_300_K_per_cm3": 2e+19, "valence_top_at": "zone-boundary point k = (1, 0, −0.5)", "distance_to_the_next_valence_band_eV": 0.48}, "ground_state": {"method": "r²SCAN+rVV10", "program": "dft", "energy_above_hull_meV_per_atom": 1, "magnetic_order": "none"}, "notes_on_the_results": {"notes": ["The remaining notes are on the crystal's structure and ground state.", "At its size, the gap in r²SCAN+rVV10 is typically 20 to 40% too narrow, by our tests, and can be under half the real one."]}, "run_times": {"this_property": ["r²SCAN+rVV10 single point with band energies, 5 runs (12 atoms, 96 k-points): from 13 s (bands at 69 k-points) to 28 s (bands at 320 k-points) on 16 vCPUs (AMD EPYC), summing to 1.8 min.", "r²SCAN+rVV10 single point with band energies (12 atoms, 96 k-points, bands at 1 k-point): 14 s on 4 vCPUs (AMD EPYC).", "BoltzTraP2, band interpolation and Boltzmann transport (12 atoms, 5 bands, 563 irreducible k-points): 8 s on 4 vCPUs (AMD EPYC).", "Together these used 31 vCPU-minutes."]}}